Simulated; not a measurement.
{"formula": "MgTeO4", "space_group": "Cmmm", "property": "electric field gradients and quadrupole couplings", "method": {"name": "r²SCAN", "program": "dft", "known_error": "In our tests on 74 crystals, 83 quadrupole couplings of various elements lay typically 10% from the measured ones, and within 25% four times in five, though small ones can be far off."}, "notes": ["The gradients are for atoms at rest. Vzz is the tensor's principal value of largest size. A coupling is the size of eQVzz/h, for the isotope's tabulated quadrupole moment Q (Stone, IAEA, INDC(NDS)-0833, 2021). A site's number counts its element's sites in the structure's order.", "Spin–orbit coupling is left out, which can move the gradients at and beside Te. In our tests it moved some heavy elements' by next to nothing, and Bi's in Bi₂Se₃ by over half.", "The remaining notes are on the crystal's structure and ground state.", "The gap in r²SCAN is typically 20 to 30% too narrow, by our tests."], "values": {"sites": {"Mg": {"Vzz_1e21_V_per_m2": 1.7, "asymmetry": 0.15, "Vzz_axis": "along b (towards a neighbouring O)", "isotope": "25Mg", "quadrupole_coupling_size_MHz": 8.17, "highest_NQR_line_MHz": 2.44}, "Te": {"Vzz_1e21_V_per_m2": -25.0, "asymmetry": 0.36}, "O1": {"Vzz_1e21_V_per_m2": 14.6, "asymmetry": 0.1, "isotope": "17O", "quadrupole_coupling_size_MHz": 9.03, "highest_NQR_line_MHz": 2.7}, "O2": {"Vzz_1e21_V_per_m2": -13.8, "asymmetry": 0.8, "isotope": "17O", "quadrupole_coupling_size_MHz": 8.54, "highest_NQR_line_MHz": 2.34}}}, "structure": {"cell": {"a": 6.344, "b": 6.847, "c": 3.07}, "sites": [["Mg", "2a", 0, 0, 0], ["Te", "2c", 0.5, 0, 0.5], ["O", "4h", 0.2078, 0, 0.5], ["O", "4i", 0, 0.3139, 0]], "relaxed_in": "r²SCAN", "starting_structure": "a calculated one from the Open Quantum Materials Database"}, "ground_state": {"method": "r²SCAN", "program": "dft", "energy_above_hull_meV_per_atom": 21, "magnetic_order": "none"}, "notes_on_the_results": {"notes": ["The remaining notes are on the crystal's structure and ground state.", "The crystal lies 21 meV per atom above another structure of this formula, one from the Materials Project in space group P2/c."]}, "run_times": {"this_property": ["r²SCAN single point with electric field gradients (6 atoms, 576 k-points): 6 s on 4 vCPUs (AMD EPYC)."]}}